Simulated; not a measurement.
{"formula": "Zr3Pt", "space_group": "Pm-3n", "property": "Bader charges", "method": {"name": "r²SCAN, with Bader's analysis of the density", "program": "our DFT code", "known_error": "In our tests on over 100 crystals, our DFT code's and VASP's mean charges of an element differed by 0.01 e in the median, and by about 0.3 e at most, in perchlorates, where our DFT code's match a calculation with all the electrons."}, "notes": ["A Bader charge is not an oxidation state: in a salt it's usually smaller, and in an alloy it also counts how the atoms share the space.", "Our own script averages the atoms' charges, and gives any maximum of the density on a bond between two like atoms of a non-metal or metalloid to those atoms.", "Electrons between the atoms, as in an electride, count as an atom's unless the density has a maximum there.", "The values leave out spin–orbit coupling."], "caution": "The crystal's structure or ground state is in some doubt; see the notes after the results.", "structure": {"cell": {"a": 5.442}, "sites": [["Zr", "6c", 0.25, 0, 0.5], ["Pt", "2a", 0, 0, 0]], "relaxed_in": "r²SCAN", "starting_structure": "a calculated one from the Alexandria database"}, "values": {"mean_charges_e": {"Zr": 0.87, "Pt": -2.61}, "mean_basin_volumes_Å3": {"Zr": 17.0, "Pt": 29.7}}, "ground_state": {"method": "r²SCAN", "program": "our DFT code", "energy_above_hull_meV_per_atom": 31, "magnetic_order": "none"}, "notes_on_the_results": {"notes": ["The remaining notes are on the crystal's structure and ground state.", "The crystal lies 31 meV per atom above another structure of this formula, one from our own calculations in space group I-42m."]}, "run_times": {"this_property": ["Our DFT code, r²SCAN single point with Bader charges (8 atoms, 9×9×9 k-mesh): 13 s on 4 vCPUs (AMD EPYC)."]}}